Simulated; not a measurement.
{"formula": "CaCo2SbN", "space_group": "Cmcm", "property": "magnetic ordering temperature, exchange couplings and magnons", "method": {"name": "r²SCAN linear response, with a classical Monte Carlo", "program": "The DFT code and UppASD 6.0.2"}, "notes": ["The spins are turned slightly, with all the electrons free to relax, and the energy is mapped on E = −Σ J e·e over pairs of unit vectors, so a positive J favours parallel spins.", "The model leaves out anisotropy, which can hold a collinear order against a small gain.", "The Curie–Weiss temperature is much rougher than an ordering temperature, and can have the wrong sign where couplings compete.", "A coupling's neighbours are the number of such pairs that an atom of its first site has, on average.", "The values leave out spin–orbit coupling.", "The remaining notes are on the crystal's structure and ground state.", "r²SCAN can give a metal moments that are too large, or that the real one lacks, and can choose the wrong order.", "r²SCAN puts the magnetic metals Cr, Fe and Co too low in energy beside many of their compounds, so this crystal's energy above the hull may be too high."], "caution": "Some of these results are doubtful; see the notes after them.", "structure": {"cell": {"a": 3.869, "b": 11.712, "c": 6.872}, "sites": [["Ca", "4c", 0, 0.4615, 0.25], ["Co", "8f", 0, 0.1437, 0.0587], ["Sb", "4c", 0, 0.7349, 0.25], ["N", "4a", 0, 0, 0]], "relaxed_in": "r²SCAN", "starting_structure": "a calculated one from the Alexandria database"}, "values": {"neel_temperature_K": null, "mean_field_temperature_K": null, "curie_weiss_temperature_K": -1080, "model_keeps_the_order": false, "magnon_bandwidth_meV": null, "mean_spins_with_what_they_induce_μB": {"Co": 1.11}, "chief_couplings": [{"pair": "Co–Co", "distance_Å": 2.63, "neighbours": 1, "spins": "opposed", "J_meV": -14.9}, {"pair": "Co–Co", "distance_Å": 3.25, "neighbours": 2, "spins": "opposed", "J_meV": -2.4}, {"pair": "Co–Co", "distance_Å": 3.46, "neighbours": 1, "spins": "opposed", "J_meV": -122.5}, {"pair": "Co–Co", "distance_Å": 3.87, "neighbours": 2, "spins": "parallel", "J_meV": -14.2}, {"pair": "Co–Co", "distance_Å": 4.24, "neighbours": 1, "spins": "opposed", "J_meV": -12.0}, {"pair": "Co–Co", "distance_Å": 4.67, "neighbours": 4, "spins": "parallel", "J_meV": -4.2}, {"pair": "Co–Co", "distance_Å": 4.67, "neighbours": 2, "spins": "opposed", "J_meV": -2.2}, {"pair": "Co–Co", "distance_Å": 5.19, "neighbours": 2, "spins": "opposed", "J_meV": -7.7}]}, "ground_state": {"method": "r²SCAN", "program": "dft", "energy_above_hull_meV_per_atom": 36, "magnetic_order": "antiferromagnetic"}, "notes_on_the_results": {"notes": ["The state that began with all its spins parallel has lost its moments, and lies 41 meV per spin above this order in r²SCAN, which is far less than parallel spins do in the model. So its spins don't follow the model, and none of these values can be relied on.", "In this calculation it is a metal.", "All of one atom's couplings add up to: Co +161 meV. In such a sum each counts as positive where it favours this order. The model fades them out between 12 and 24 Å, and each sum is of the faded ones, though the chief couplings are given whole. In the model, parallel spins lie 220 meV per spin above this order, with the structure held.", "Cooled in UppASD, the model ends in a spiral or canted state, 3.0 meV per spin below this order. That gain is 3.6% of the cooled state's energy. In that state the Co–Co pairs at 3.87 Å that are parallel in this order have a mean cosine of −0.77, and the Co–Co pairs at 5.19 Å that are opposed in this order have a mean cosine of +0.77.", "In a classical Monte Carlo (UppASD) the cooled state orders at 220 K, against 644 K in mean field. Since that state isn't the collinear order that was calculated, neither of its temperatures is given as a value. Couplings from small turns may not hold so far from the calculated order, so they suggest only that turning some spins would lower it. Moments this small change their size as they turn, which the model leaves out, so the temperatures may be wrong by a factor of two or more.", "The response is on a k-mesh of 756 points, with a smearing of 0.1 eV.", "A metal's distant couplings converge slowly. In our test on 142 metals of up to 16 atoms, by the force theorem, a k-mesh 1.5 times as fine, with the couplings faded out by 36 Å, changed the mean-field temperature by a median 1%. It changed those stiffnesses and magnon speeds that we would give as values by a median 3%, and one in ten by over 14%, and it reversed the order's stability against small turns in 9 of the metals."]}, "run_times": {"this_property": ["r²SCAN single point (10 atoms, 96 k-points, spin-polarised, light settings): 16 s on 4 vCPUs (AMD EPYC).", "r²SCAN single point with exchange couplings (10 atoms, 756 k-points, spin-polarised): 25 min on 16 vCPUs (Intel Xeon).", "UppASD, classical Heisenberg Monte Carlo temperature scan with the model's ground state (4 spins and 2,976 couplings per cell, supercells of some thousands of spins): 12 min on 4 vCPUs (Intel Xeon).", "Together these used 7.6 vCPU-hours."]}}